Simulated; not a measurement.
{"formula": "Cs2U3(HPO3)4(PO4)2", "space_group": "C2/m", "property": "magnetic ordering temperature, exchange couplings and magnons", "method": {"name": "r²SCAN+U (U = 1 eV on uranium) fit to collinear orders' energies, with a classical Monte Carlo", "program": "The DFT code and UppASD 6.0.2", "known_error": "Our tests had too few crystals with such spins to give its error."}, "notes": ["These values belong to the calculated collinear order, which may well not be the real one, and another order would have others.", "The couplings are from the energies of collinear orders, with the relaxed crystal held. 15 runs were made, in cells of up to 70 atoms. The k-meshes have 10 to 25 points.", "The Curie–Weiss temperature is much rougher than an ordering temperature, and can have the wrong sign where couplings compete.", "With the same couplings, quantum spins S would have mean-field and Curie–Weiss temperatures (S + 1)/S times as large as these classical ones.", "With a U the couplings and magnons may still be too strong. Classical spins order too low, which can hide that in the temperature.", "An element's sites are numbered as they come in the structure.", "The remaining notes are on the crystal's structure and ground state.", "The ground state's moments on uranium are the spins alone, without the orbital moments that spin–orbit coupling brings. The real moments on uranium, and their order, may be quite different, or they may vanish.", "In our tests on UO₂, CeO₂ and CeF₃, the gap in r²SCAN+U was about 1 to 3 eV too narrow (against the measured gaps in Chen and Kaltsoyannis, J. Phys. Chem. C 126, 11426, 2022; Lukens et al., Chemical Science, 2023; and Itoh et al., Journal of Luminescence, 2009).", "With spin–orbit coupling a gap in r²SCAN+U is usually too narrow, so it needn't be nearer the real one than the gap without.", "r²SCAN+U can choose the wrong magnetic order, or give one to a crystal that really has none."], "caution": "The crystal's structure or ground state is in some doubt; see the notes after the results.", "values": {"curie_temperature_K": null}, "structure": {"cell": {"a": 25.889, "b": 5.639, "c": 7.663, "beta": 99.49}, "sites": [["Cs", "4i", 0.1697, 0, 0.079], ["U", "2a", 0, 0, 0], ["U", "4i", 0.3206, 0, 0.4257], ["H", "4i", 0.0561, 0, 0.5854], ["H", "4i", 0.4632, 0, 0.345], ["P", "4i", 0.0853, 0, 0.4467], ["P", "4i", 0.2438, 0, 0.6875], ["P", "4i", 0.4314, 0, 0.178], ["O", "4i", 0.0453, 0, 0.2752], ["O", "4i", 0.2296, 0, 0.4837], ["O", "4i", 0.3038, 0, 0.7267], ["O", "4i", 0.3747, 0, 0.2021], ["O", "8j", 0.0541, 0.2762, 0.9174], ["O", "8j", 0.1181, 0.2247, 0.4622], ["O", "8j", 0.2201, 0.2213, 0.7636]], "relaxed_in": "r²SCAN+U (U = 1 eV on uranium)", "starting_structure": "a measured one from the Crystallography Open Database"}, "ground_state": {"method": "r²SCAN+U", "program": "dft", "energy_above_hull_meV_per_atom": 0, "magnetic_order": "ferromagnetic", "kind_of_order_is_decided_in_this_method": false}, "notes_on_the_results": {"notes": ["Because of the f moments of U, none of the figures below is given as a value.", "They are fitted to E = −Σ J e·e over pairs of unit vectors, so a positive J favours parallel spins. There are 7 couplings, out to 7.7 Å, which take in those of longer bonds. Of the couplings, 2 are too small to tell from none, and taken as none. The fit misses the energies by 0.00 meV per spin, where those energies span 0.37 meV per spin. The spins are U1 2.0 and U2 2.0 μB, by the orders' net moments. Spin–orbit coupling is left out, and the functional describes the f moments of U badly, so what follows may be far from the truth. One of the orders lies 0.09 meV per spin below the calculated order.", "The chief couplings in meV, each with the first atom's number of such neighbours: U2–U2 −0.07 (2 at 4.90 Å), −0.06 (2 at 5.64 Å); U1–U1 −0.02 (2 at 5.64 Å); U1–U2 +0.02 (4 at 6.49 Å), +0.08 (4 at 6.72 Å).", "All of one atom's couplings add up to: U1 +0.37, U2 −0.05 meV.", "Cooled in UppASD, the model ends in another collinear order, 0.09 meV per spin below this order. That gain is 66.9% of the cooled state's energy. In that state the U2–U2 pairs at 4.90 Å that are parallel in this order have a mean cosine of −1.00.", "In a classical Monte Carlo (UppASD) the cooled state orders at 0.65 K, against 1.1 K in mean field. That state isn't the collinear order that was calculated. In one direction the order has next to no stiffness, so the Monte Carlo's figure depends much on the shape of the sample that was simulated, and isn't given as a value. The Curie–Weiss temperature is +0.36 K.", "The remaining notes are on the crystal's structure and ground state.", "The magnetic order is undecided, since the lowest states are too close to rank with confidence."]}, "run_times": {"this_property": ["r²SCAN+U single point, 15 runs (spin-polarised): from 35 s (35 atoms, 25 k-points) to 2.7 min (70 atoms, 12 k-points) on 16 vCPUs (AMD EPYC), summing to 21 min.", "UppASD, classical Heisenberg Monte Carlo temperature scan with the model's ground state (3 spins and 13 couplings per cell, supercells of some thousands of spins): 21 s on 16 vCPUs (Intel Xeon).", "Together these used 5.8 vCPU-hours."]}}